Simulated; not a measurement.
{"formula": "NiRh6Pt", "space_group": "P4/mmm", "property": "Bader charges", "method": {"name": "r²SCAN, with Bader's analysis of the density", "program": "our DFT code", "known_error": "In our tests on over 100 crystals, our DFT code's and VASP's mean charges of an element differed by 0.01 e in the median, and by about 0.3 e at most, in perchlorates, where our DFT code's match a calculation with all the electrons."}, "notes": ["Sites are numbered by element in the order of the structure's list, and are given only where an element's atoms differ by 0.05 e or more.", "A Bader charge is not an oxidation state: in a salt it's usually smaller, and in an alloy it also counts how the atoms share the space.", "Our own script averages the atoms' charges, and gives any maximum of the density on a bond between two like atoms of a non-metal or metalloid to those atoms.", "Electrons between the atoms, as in an electride, count as an atom's unless the density has a maximum there.", "The values leave out spin–orbit coupling.", "The remaining notes are on the crystal's structure and ground state.", "r²SCAN can give a metal moments that are too large, or that the real one lacks, and can choose the wrong order."], "structure": {"cell": {"a": 3.792, "c": 7.6}, "sites": [["Ni", "1a", 0, 0, 0], ["Rh", "1c", 0.5, 0.5, 0], ["Rh", "1d", 0.5, 0.5, 0.5], ["Rh", "4i", 0, 0.5, 0.2424], ["Pt", "1b", 0, 0, 0.5]], "relaxed_in": "r²SCAN", "starting_structure": "a calculated one from the Alexandria database"}, "values": {"mean_charges_e": {"Ni": 0.28, "Rh": 0.0, "Pt": -0.31}, "charges_of_unlike_sites_e": {"Rh1": -0.06, "Rh2": 0.08, "Rh3": 0.0}, "mean_basin_volumes_Å3": {"Ni": 10.4, "Rh": 13.9, "Pt": 15.7}}, "ground_state": {"method": "r²SCAN", "program": "our DFT code", "energy_above_hull_meV_per_atom": 45, "magnetic_order": "ferromagnetic"}, "run_times": {"this_property": ["Our DFT code, r²SCAN single point with Bader charges (8 atoms, 810 k-points, spin-polarised): 3.3 min on 4 vCPUs (Intel Xeon)."]}}